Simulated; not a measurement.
{"fragment": "Ta((CH3)3CN)(N(CH3)2)3", "formula": "TaC10H27N4", "face": "ε-TaN(10-11)", "about": "Part of a network of reactions for the thermal atomic layer deposition of TaN on itself. The slab was cut from the crystal at rev-vdW-DF2's lattice (a = 5.210, c = 2.913 Å), and is 9.2 Å thick, with its lowest 58% of atoms held and N outermost. In rev-vdW-DF2 it had the lowest surface energy of 12 endings with the film's own formula, of 4 low-index faces that aren't polar, each in its smallest cell. In rev-vdW-DF2's tests of this slab with Cl, CO and an adatom, a finer k-mesh than the energies' moved an energy of adsorption by up to 0.02 eV (0.7%), a wider cell (where the site was the same) by 0.006 eV (0.3%), and more held layers by 0.03 eV (1.1%), where the percentages are of those energies' mean size. Vibrations are taken on a rigid slab, so by the reduced mass the stretch of a bond to one of its N, other than H's, can be a quarter or more too low. The film is taken to be this form of the crystal, though it may grow in another, or be amorphous.", "method": "Plane-wave PAW DFT. rev-vdW-DF2 made the structures and vibrations, from starts that learned potentials proposed, and r²SCAN+rVV10, optB88-vdW and RPBE are single points on those structures. optB88-vdW is close kin to rev-vdW-DF2, so their agreement shows little, and RPBE has no dispersion, so it binds large fragments too weakly. A star marks what is adsorbed. Each fragment is alone in its cell on a clean face, where a film that grows is crowded and rough. Energies are electronic, with no zero-point energy unless they say so. The slab is Ta84N84, with its lowest 98 atoms held, in a cell of 1.96 nm² by 27.5 Å, with a dipole correction. Its k-mesh is 2×2 shifted for structures and 2×2 shifted for energies, which are extrapolated from a Gaussian smearing of 0.2 eV. Each energy had a search for lower electronic states. rev-vdW-DF2's also tested for a magnet, and the other methods have spin only where it found one. Free molecules and solids were relaxed in rev-vdW-DF2 too, in cells and meshes of their own, and each method has one cutoff for them and the slab. Atoms count as bonded within 1.22 times the sum of their covalent radii plus 0.1 Å, and hollows of different stacking aren't told apart. Wavenumbers are with the slab held still, so by the reduced mass the stretch of a bond to one of its atoms is too low, by up to about half where that atom is much the lighter.", "search": "The learned potential PET-MAD relaxed 112 starts, which were made by bringing the free molecule down onto the face, and as that could put its centre on the slab, 72 more that were docked. It then tried 96 changes to the lowest. Another learned potential relaxed 144 more starts. DFT relaxed 4 of the proposed structures.", "known_errors": ["Against 9 binding energies of H, O and small molecules on Ru, Rh and Ir, derived from measurements, the mean absolute error was 0.33 eV (29% of the mean size) in rev-vdW-DF2, 0.49 (43%) in r²SCAN+rVV10, 0.33 (29%) in optB88-vdW and 0.29 (25%) in RPBE. In rev-vdW-DF2, all of them were too strong. RPBE's error is mostly that of NH₃ and two alkanes, which it binds too weakly or not at all. In rev-vdW-DF2, 7 differences between them of over 0.2 eV (0.61 on average) were 25% off, and 100% had the right sign. So rev-vdW-DF2 missed our pass mark (0.2 eV and 25%, with differences under 50% off and 85% right in sign). Trends between faces are barely tested. No measured case had a halogen, a precursor or a large ligand, or was on Mo or a compound.", "In all 26 whole reactions that were checked against tabulated enthalpies (of metal halides, carbonyls and RuO₄), all four methods put the way from the gaseous precursor to the film too far uphill, by a mean 1.6 to 1.9 eV a molecule (47% to 57% of the mean size). Their spread doesn't show this error, and how it's shared among the steps is unknown.", "A random 75 early fragments were searched again, about three times as hard and from another seed. In rev-vdW-DF2 that found a state over 0.1 eV lower (3% of a mean formation energy) in 6 of them, by at most 0.8 eV. The larger ones among them had had about 50 to 65 starts on PET-MAD, where later ones have 112."], "first_starts_that_became_something_else_on_PET-MAD": {"Ta((CH3)3CN)(N(CH3)2)2* + N(CH3)2*": 3}, "adsorption_energy_eV": {"reaction": "Ta((CH3)3CN)(N(CH3)2)3(g) → Ta((CH3)3CN)(N(CH3)2)3*", "rev-vdW-DF2": -4.03, "r²SCAN+rVV10": -4.59, "optB88-vdW": -4.31, "RPBE": -1.04, "range": "3.55 eV, 102% of their mean size (0.56 eV without RPBE)", "signs": "agree"}, "formation_energy_eV": {"reaction": "Ta(solid) + 10 CH4(g) + 4 NH3(g) → Ta((CH3)3CN)(N(CH3)2)3* + 12.5 H2(g)", "rev-vdW-DF2": 3.73, "r²SCAN+rVV10": 4.28, "optB88-vdW": 3.06, "RPBE": 8.88, "range": "5.82 eV, 117% of their mean size (1.22 eV without RPBE)", "signs": "agree"}, "desorption": {"about": "Whole, by detailed balance with an ideal gas, assuming that every collision sticks with no barrier, on 15 sites a nm². It may react sooner. The adsorbate's atoms vibrate harmonically on a rigid slab, with imaginary modes and those under 50 cm⁻¹ raised to that, which understates the entropy of what is loosely bound.", "°C": [200, 300, 400], "rev-vdW-DF2_zero_point_change_on_adsorbing_eV": 0.14, "free_energy_of_adsorption_at_10_Pa_eV": {"rev-vdW-DF2": [-2.12, -1.75, -1.37], "r²SCAN+rVV10": [-2.68, -2.3, -1.93], "optB88-vdW": [-2.4, -2.02, -1.64]}, "log10_rate_constant_per_s": {"rev-vdW-DF2": [-19.0, -11.8, -6.7], "r²SCAN+rVV10": [-25.0, -16.7, -10.9], "optB88-vdW": [-22.0, -14.2, -8.8], "range": [6.0, 4.9, 4.2]}, "unbound_at_this_structure_or_too_weakly_bound_for_a_rate_in": ["RPBE"]}, "in_rev-vdW-DF2": {"bonded": "Ta to 4 Ta; N to 1 Ta (×2)", "bonds_to_the_slab_Å": {"Ta1–Ta(s)": [3.22, 3.37, 3.41, 3.59], "N20–Ta(s)": [2.16], "N29–Ta(s)": [2.15]}, "own_bonds_Å": {"C2–C6": 1.54, "C6–C7": 1.54, "C6–C11": 1.55, "Ta1–N15": 1.79, "C6–N15": 1.45, "Ta1–N20": 2.36, "C16–N20": 1.48, "N20–C21": 1.49, "Ta1–N29": 2.36, "C25–N29": 1.48, "N29–C30": 1.49, "Ta1–N38": 2.02, "C34–N38": 1.46, "N38–C39": 1.46}, "bader_charge_e": -0.34, "bader_charges_e": {"Ta1": 2.02, "C2": 0.03, "C6": 0.42, "C7": 0.03, "C11": -0.04, "N15": -1.14, "C16": 0.29, "N20": -1.19, "C21": 0.31, "C25": 0.31, "N29": -1.19, "C30": 0.29, "C34": 0.32, "N38": -1.09, "C39": 0.34}, "work_function_eV": {"clean": 4.27, "with_it": 3.67}, "d_band_centre_of_the_bonded_atoms_when_clean_eV": 0.9, "largest_move_of_a_slab_atom_Å": 0.18, "wavenumbers_cm-1": "35 44 60 67 75 83 89 108 118 133 138 167 178 195 198 206 211 230 234 241 253 262 266 273 279 294 298 310 314 329 343 360 366 378 381 409 425 441 497 509 518 523 531 553 785 868 892 896 897 940 947 998 1003 1011 1030 1037 1063 1073 1075 1089 1091 1112 1122 1124 1126 1128 1169 1198 1199 1202 1213 1224 1306 1339 1363 1379 1382 1383 1385 1404 1408 1410 1412 1414 1419 1420 1425 1429 1430 1434 1439 1439 1442 1446 1447 1449 1453 1460 1472 2709 2857 2881 2883 2884 2888 2894 2900 2916 2936 2941 2947 2951 2956 2958 2961 2995 3008 3010 3017 3024 3034 3044 3048 3057 3064 3081", "poses_and_their_eV_above_it_on_the_structures_mesh": [["Ta to 4 Ta; N to 1 Ta (×2)", 0.0], ["Ta to 1 N and 2 Ta; H to 1 Ta; N to 1 Ta (×2)", 0.02]], "structure_Å": "Ta1 0.00 0.00 1.80; C2 1.42 2.89 4.31; H3 0.62 3.52 3.89; H4 2.16 3.54 4.79; H5 0.98 2.24 5.09; C6 2.08 2.03 3.21; C7 3.24 1.23 3.84; H8 3.93 1.91 4.36; H9 2.86 0.50 4.56; H10 3.81 0.69 3.06; C11 2.68 3.01 2.17; H12 3.42 3.67 2.65; H13 1.88 3.63 1.72; H14 3.19 2.39 1.39; N15 1.11 1.14 2.63; C16 -3.20 0.74 2.20; H17 -4.03 1.46 2.05; H18 -3.13 0.54 3.27; H19 -3.45 -0.18 1.66; N20 -1.94 1.34 1.71; C21 -1.71 2.52 2.60; H22 -2.57 3.20 2.54; H23 -1.59 2.18 3.64; H24 -0.81 3.06 2.29; C25 0.56 -3.22 2.20; H26 0.39 -3.11 3.28; H27 -0.40 -3.39 1.70; H28 1.19 -4.11 2.03; N29 1.23 -2.01 1.68; C30 2.47 -1.87 2.47; H31 3.07 -1.03 2.10; H32 2.22 -1.69 3.53; H33 3.08 -2.80 2.41; C34 -1.97 -1.83 3.33; H35 -2.26 -2.04 2.29; H36 -2.87 -1.48 3.87; H37 -1.66 -2.79 3.80; N38 -0.89 -0.84 3.41; C39 -0.57 -0.58 4.80; H40 -1.45 -0.18 5.35; H41 -0.27 -1.51 5.32; H42 0.25 0.14 4.88; Ta(s) 0.71 0.79 -1.24; Ta(s) -1.74 -1.62 -0.88; Ta(s) -1.92 1.74 -0.41; Ta(s) 1.59 -1.93 -0.45"}, "doubts": ["Some of these results are doubtful; see the notes after them."], "notes_on_the_results": {"doubts": ["In DFT 1 of its 4 starts didn't stay whole, and the lowest of those became Ta((CH3)3CN)(N(CH3)2)2* + N(CH3)2*, so this minimum may be a high and short-lived one, whose energy is no guide to how strongly the face binds it."]}, "run_times": ["a search for a fragment's poses with the learned potential PET-MAD (210 atoms): 3,317 s on 16 vCPUs (AMD EPYC).", "relaxations with a learned potential, and not DFT (210 atoms): 83 s on one shared H100.", "rev-vdW-DF2 relaxation of a slab, 5 runs (168 to 210 atoms): 202 to 3,998 s each on 16 vCPUs (AMD EPYC, Intel Xeon).", "a run of the DFT code that needed more memory, 2 runs (168 to 210 atoms): 312 to 1,280 s each on 16 vCPUs (AMD EPYC, Intel Xeon).", "rev-vdW-DF2 single point on a slab, with a search for lower electronic states, 2 runs (168 to 210 atoms): 679 to 890 s each on 32 vCPUs (AMD EPYC).", "r²SCAN+rVV10 single point on a slab, with a search for lower electronic states, 2 runs (168 to 210 atoms): 1,000 to 1,388 s each on 16 vCPUs (Intel Xeon).", "optB88-vdW single point on a slab, with a search for lower electronic states, 2 runs (168 to 210 atoms): 275 to 496 s each on 16 vCPUs (AMD EPYC, Intel Xeon).", "RPBE single point on a slab, with a search for lower electronic states, 2 runs (168 to 210 atoms): 266 to 431 s each on 16 vCPUs (AMD EPYC, Intel Xeon).", "rev-vdW-DF2 single point on a slab, with a search for lower electronic states (168 atoms): 192 s on 16 vCPUs (AMD EPYC).", "rev-vdW-DF2 force constants of an adsorbate by finite differences in the DFT code, 7 runs (210 atoms): 3,052 to 7,730 s each on 16 vCPUs (AMD EPYC, Intel Xeon)."]}